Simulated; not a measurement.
{"material": "amorphous SiO₂/largely crystalline HfO₂ with an oxide layer of 75% Ta and 25% Y", "family": "dipole layers between amorphous silica and largely crystalline hafnia", "design": {"dopant": "Ta", "codopant": "Y", "share": 25}, "added_cations_1e14_per_cm2": {"Ta": 5.44, "Y": 1.81}, "method": "Learned potentials made this structure. NEP89 quenched the two films, and PET-MAD relaxed them, and then, with every mass set to 25 u, melted the middle of the stack at 5000 K, held it at 3200 K for 4.5 ps, cooled it to 1400 K in 9 ps and then to 100 K, and relaxed it. r²SCAN at 500 eV (PAW, Γ point, dipole correction) then relaxed it for up to 12 steps, towards 0.12 eV/Å. Atoms tagged 0 stayed where the potentials put them, and those tagged 2 moved as one body. The undoped stacks' and crystalline oxides' values were calculated beforehand in the DFT code, with the same PAW files. A threshold shift is the vacuum step of a blank, which is the same stack with a layer of HfO₂, less this stack's.", "check_against_measurements": "This method missed its check: for six elements, differences between mean shifts were 0.32 V off, where 0.25 was allowed and predicting no change gives 0.44. That supports a large change's direction, and not its size. The other quantities are unchecked. Measured with Y alone, in other stacks: −0.14 V for 0.1 nm of its oxide, and −0.22 V for 0.7 nm (Zheng et al., IEEE Transactions on Electron Devices, 2022).", "limits": "There is no silicon channel, gate metal or fixed charge, and the layer was put at the interface by hand. The potentials have no explicit long-range electrostatics. PET-MAD's energies favour large dipoles more than r²SCAN's do, so it probably exaggerates differences between layers. The slab's free faces can set its gap. The melt's height is fixed by an assumed volume for each oxide, which the added thickness mostly repeats.", "note": "This is one small glass. Its step scatters from glass to glass by 0.6 to 1.2 V, depending on the layer, so only the mean of many is a prediction. A state's shares are as the DFT code divides it among the atoms, and another division would give other shares.", "zero_of_the_shifts": "The blank only adds HfO₂ to HfO₂, which should shift nothing, yet its vacuum step lies 0.26 ± 0.05 V from that of the stack with no layer, for an unknown cause. So the zero of these shifts is unsure by about that much, and those from the blank were mostly more negative than the measured ones. This layer's mean shift is negative from the blank and positive from the stack with no layer, so the calculation doesn't show which way it moves a threshold.", "threshold_shift_of_all_cells_V": {"mean": -0.207, "standard_error": 0.069, "cells": 126, "mean_from_the_stack_with_no_layer": 0.056}, "r2SCAN": {"vacuum_step_hafnia_less_silica_eV": 0.818, "slab_gap_eV": 3.311, "highest_filled_state_shares": {"Si": 0.0, "O": 0.93, "Hf": 0.07, "Ta": 0.0, "Y": 0.0}, "lowest_empty_state_shares": {"Si": 0.32, "O": 0.65, "Hf": 0.0, "Ta": 0.01, "Y": 0.02}, "threshold_shift_V": -2.065, "largest_force_left_eV_per_angstrom": 0.146, "dopants": {"Ta": {"effective_coordination_number": 4.96, "oxygen_bond_angstrom": 1.939, "share_of_its_oxygens_on_Si": 0.15, "share_of_its_oxygens_on_Hf": 0.62}, "Y": {"effective_coordination_number": 4.24, "oxygen_bond_angstrom": 2.208, "share_of_its_oxygens_on_Si": 0.6, "share_of_its_oxygens_on_Hf": 0.2}}, "Si_O_Si_bridges": 41, "oxygens_on_one_Si": 14, "O_O_bonds": 0}, "structure_from_the_learned_potentials": {"cell_angstrom": [10.5, 10.5, 30.0], "elements": "Si O O O O O O Si O Si O O Si O Si Si O O O O O O O Si O Si Si Si O Si O O Si O Si O O O Si Si O O O O O O Si Si O O O O O O Si Si O O O O O Si Si O O O O Si O Si O Si Hf O O Hf O O Hf Hf Hf O O Hf O O Hf O O O O O O Hf Hf O O Hf O O O O O O O O Hf O O Hf O O Hf Hf O O Hf O O O O O O Hf O Hf O O O Hf O O O Hf Hf Hf Hf O O O O O Hf Hf Ta Y Y O O O O O O O O O Ta O O O O O O O O O Ta Ta Ta Ta", "tags": "11101010101011101001100101010110001111101001011000011100110100110100000121111222111222112121221211121112111222122122121122212111121221212121222211111111111111111111111111", "positions_angstrom": [[1.158, 8.008, 17.583], [2.589, 10.177, 11.423], [9.007, 6.536, 14.842], [4.388, 4.452, 6.356], [9.442, 6.886, 12.157], [7.135, 4.186, 6.289], [1.247, 2.009, 11.915], [8.097, 5.47, 6.665], [5.397, 2.872, 12.163], [2.338, 1.19, 6.1], [6.294, 1.471, 10.083], [5.652, 2.505, 7.733], [5.557, 7.364, 9.928], [7.081, 6.719, 10.056], [8.367, 3.722, 11.811], [0.326, 8.301, 8.725], [8.067, 9.129, 11.676], [5.387, 7.601, 8.334], [7.51, 8.94, 7.267], [6.138, 0.242, 12.393], [2.252, 7.617, 12.16], [2.685, 3.723, 8.068], [7.8, 0.941, 7.858], [0.842, 3.307, 11.017], [9.202, 10.196, 5.712], [6.412, 1.672, 11.709], [0.176, 9.542, 6.043], [9.348, 5.881, 13.456], [9.549, 5.746, 5.964], [2.662, 1.249, 11.712], [7.896, 2.207, 12.101], [5.148, 8.707, 6.072], [6.307, 1.23, 8.505], [0.181, 9.492, 7.657], [1.691, 8.844, 11.277], [6.255, 8.258, 13.37], [9.554, 8.124, 9.727], [4.473, 6.321, 10.448], [7.354, 5.293, 9.376], [5.132, 10.328, 6.328], [8.25, 4.73, 13.054], [1.743, 5.409, 6.128], [5.978, 4.854, 8.57], [1.953, 4.494, 11.248], [0.517, 6.892, 7.935], [3.223, 2.003, 10.174], [5.91, 8.162, 14.959], [0.481, 6.482, 6.361], [0.49, 7.967, 5.575], [2.345, 2.781, 5.643], [3.814, 0.568, 5.783], [5.602, 8.716, 10.821], [1.626, 8.521, 9.679], [9.872, 3.808, 11.293], [2.765, 4.144, 6.498], [6.256, 7.944, 7.003], [7.442, 4.199, 10.546], [7.23, 7.938, 15.932], [8.501, 5.274, 8.24], [3.52, 1.43, 13.051], [6.557, 0.323, 5.665], [7.849, 10.387, 6.596], [6.51, 9.191, 12.084], [0.186, 9.172, 11.798], [1.267, 0.123, 5.471], [0.86, 2.75, 9.489], [5.297, 0.058, 7.954], [2.272, 2.344, 8.814], [1.971, 1.234, 7.684], [5.749, 4.013, 7.179], [7.004, 6.656, 6.384], [9.39, 8.293, 11.349], [9.986, 2.241, 24.094], [4.829, 4.158, 20.295], [7.262, 4.093, 20.943], [0.445, 5.997, 20.343], [7.89, 5.686, 18.486], [3.588, 3.99, 24.521], [2.146, 7.489, 22.999], [4.737, 5.738, 24.087], [3.148, 3.84, 19.174], [4.309, 1.633, 19.899], [6.52, 0.974, 17.251], [9.985, 5.74, 24.102], [5.986, 5.739, 22.502], [6.028, 0.488, 24.468], [0.464, 2.234, 20.295], [7.647, 3.651, 16.421], [8.837, 7.492, 24.529], [1.345, 9.282, 18.652], [8.84, 0.497, 24.529], [9.848, 0.558, 20.395], [8.838, 3.989, 24.524], [4.735, 9.236, 24.092], [0.272, 9.307, 20.5], [0.736, 9.234, 22.517], [3.978, 9.385, 19.822], [1.045, 4.408, 15.666], [6.242, 9.112, 18.442], [0.78, 3.992, 24.467], [4.746, 6.06, 18.338], [1.89, 7.641, 20.855], [9.967, 4.114, 19.734], [3.264, 9.237, 22.705], [7.218, 7.503, 20.832], [1.903, 2.113, 18.851], [3.364, 7.383, 19.431], [8.516, 2.242, 22.705], [0.78, 0.49, 24.467], [7.402, 7.491, 22.995], [7.162, 2.927, 18.712], [3.588, 7.488, 24.52], [9.987, 9.24, 24.104], [6.223, 5.748, 20.182], [8.515, 9.243, 22.718], [3.26, 5.739, 22.704], [2.191, 5.84, 12.968], [0.743, 2.24, 22.511], [0.242, 6.902, 18.398], [6.797, 0.48, 20.798], [0.734, 5.743, 22.515], [3.267, 2.238, 22.71], [6.029, 3.995, 24.467], [6.118, 2.428, 20.406], [3.589, 0.487, 24.523], [3.892, 5.845, 16.503], [9.86, 2.209, 17.91], [4.846, 7.206, 20.662], [1.912, 3.679, 20.886], [7.403, 0.492, 23.001], [9.845, 7.578, 20.716], [8.514, 5.742, 22.714], [6.028, 7.485, 24.463], [9.121, 7.034, 16.807], [7.4, 3.992, 22.995], [6.006, 9.077, 20.412], [4.735, 2.239, 24.1], [2.349, 5.901, 14.957], [5.989, 2.245, 22.517], [0.304, 8.046, 16.232], [0.779, 7.491, 24.477], [5.989, 9.235, 22.51], [2.15, 3.988, 22.994], [2.152, 0.488, 22.996], [6.047, 2.701, 16.761], [4.254, 4.285, 10.734], [3.51, 0.318, 15.373], [4.982, 4.358, 15.422], [2.549, 3.226, 14.646], [5.121, 1.886, 15.146], [0.348, 5.178, 13.591], [10.384, 2.788, 15.203], [2.722, 7.524, 17.377], [9.938, 4.962, 16.866], [8.682, 0.242, 15.916], [4.636, 3.231, 17.791], [10.193, 1.294, 16.261], [4.759, 7.112, 15.226], [2.303, 5.654, 19.483], [1.855, 0.41, 20.825], [8.708, 8.806, 17.761], [3.592, 0.327, 17.431], [2.4, 4.486, 17.145], [1.31, 0.47, 15.9], [3.951, 4.834, 12.841], [5.52, 9.634, 15.542], [7.238, 9.683, 16.967], [4.262, 3.267, 14.024], [8.701, 3.996, 18.112], [3.074, 0.464, 19.188]]}, "structure_after_r2SCAN": {"cell_angstrom": [10.5, 10.5, 30.0], "elements": "Si O O O O O O Si O Si O O Si O Si Si O O O O O O O Si O Si Si Si O Si O O Si O Si O O O Si Si O O O O O O Si Si O O O O O O Si Si O O O O O Si Si O O O O Si O Si O Si Hf O O Hf O O Hf Hf Hf O O Hf O O Hf O O O O O O Hf Hf O O Hf O O O O O O O O Hf O O Hf O O Hf Hf O O Hf O O O O O O Hf O Hf O O O Hf O O O Hf Hf Hf Hf O O O O O Hf Hf Ta Y Y O O O O O O O O O Ta O O O O O O O O O Ta Ta Ta Ta", "tags": "11101010101011101001100101010110001111101001011000011100110100110100000121111222111222112121221211121112111222122122121122212111121221212121222211111111111111111111111111", "positions_angstrom": [[1.122, 8.255, 17.28], [2.614, 10.173, 11.39], [8.864, 6.775, 14.658], [4.388, 4.452, 6.356], [9.334, 6.958, 12.0], [7.135, 4.186, 6.289], [1.198, 1.943, 11.818], [8.097, 5.47, 6.665], [5.357, 2.925, 12.037], [2.338, 1.19, 6.1], [6.341, 1.474, 10.067], [5.652, 2.505, 7.733], [5.528, 7.401, 9.926], [7.027, 6.702, 10.079], [8.375, 3.751, 11.82], [0.326, 8.301, 8.725], [8.056, 9.28, 11.591], [5.387, 7.601, 8.334], [7.51, 8.94, 7.267], [6.082, 0.301, 12.366], [2.25, 7.639, 12.129], [2.685, 3.723, 8.068], [7.8, 0.941, 7.858], [0.835, 3.29, 10.983], [9.202, 10.196, 5.712], [6.398, 1.721, 11.687], [0.176, 9.542, 6.043], [9.284, 6.032, 13.35], [9.549, 5.746, 5.964], [2.643, 1.248, 11.648], [7.86, 2.255, 12.14], [5.148, 8.707, 6.072], [6.307, 1.23, 8.505], [0.181, 9.492, 7.657], [1.689, 8.854, 11.257], [6.254, 8.3, 13.269], [9.52, 8.2, 9.669], [4.37, 6.412, 10.345], [7.354, 5.298, 9.385], [5.132, 10.328, 6.328], [8.235, 4.813, 13.001], [1.743, 5.409, 6.128], [5.978, 4.854, 8.57], [1.961, 4.45, 11.201], [0.517, 6.892, 7.935], [3.223, 1.989, 10.136], [5.893, 8.288, 14.861], [0.481, 6.482, 6.361], [0.49, 7.967, 5.575], [2.345, 2.781, 5.643], [3.814, 0.568, 5.783], [5.607, 8.783, 10.755], [1.625, 8.52, 9.66], [9.88, 3.796, 11.305], [2.765, 4.144, 6.498], [6.256, 7.944, 7.003], [7.489, 4.182, 10.511], [7.213, 8.179, 15.818], [8.501, 5.274, 8.24], [3.476, 1.508, 12.981], [6.557, 0.323, 5.665], [7.849, 10.387, 6.596], [6.502, 9.27, 12.023], [0.182, 9.224, 11.743], [1.267, 0.123, 5.471], [0.843, 2.756, 9.441], [5.297, 0.058, 7.954], [2.272, 2.344, 8.814], [1.971, 1.234, 7.684], [5.749, 4.013, 7.179], [7.004, 6.656, 6.384], [9.359, 8.398, 11.286], [9.782, 2.551, 23.808], [4.616, 4.451, 20.12], [7.072, 4.413, 20.649], [0.339, 6.25, 20.061], [7.904, 6.026, 18.043], [3.384, 4.3, 24.234], [1.941, 7.798, 22.712], [4.532, 6.048, 23.8], [2.97, 4.071, 18.977], [4.11, 2.035, 19.52], [6.451, 1.266, 17.034], [9.78, 6.05, 23.816], [5.782, 6.049, 22.215], [5.824, 0.798, 24.182], [0.256, 2.465, 20.007], [7.578, 3.83, 16.103], [8.632, 7.801, 24.243], [1.312, 9.535, 18.367], [8.635, 0.807, 24.242], [9.675, 0.79, 20.069], [8.633, 4.299, 24.238], [4.531, 9.546, 23.806], [0.11, 9.533, 20.199], [0.531, 9.544, 22.231], [3.862, 9.746, 19.565], [0.96, 4.632, 15.499], [6.161, 9.396, 18.185], [0.575, 4.302, 24.18], [4.729, 6.458, 18.211], [1.707, 7.954, 20.574], [9.794, 4.389, 19.441], [3.059, 9.547, 22.418], [7.035, 7.802, 20.54], [1.704, 2.374, 18.556], [3.219, 7.726, 19.193], [8.311, 2.552, 22.418], [0.575, 0.8, 24.181], [7.197, 7.8, 22.709], [6.979, 3.3, 18.418], [3.384, 7.798, 24.233], [9.782, 9.55, 23.818], [5.951, 6.086, 20.011], [8.31, 9.552, 22.431], [3.056, 6.049, 22.417], [2.251, 5.854, 12.945], [0.538, 2.549, 22.225], [0.205, 7.172, 18.128], [6.6, 0.815, 20.515], [0.53, 6.053, 22.229], [3.062, 2.547, 22.424], [5.825, 4.305, 24.181], [5.934, 2.757, 20.14], [3.384, 0.796, 24.237], [3.915, 5.906, 16.411], [9.719, 2.457, 17.65], [4.629, 7.579, 20.504], [1.657, 3.992, 20.593], [7.198, 0.802, 22.714], [9.688, 7.814, 20.406], [8.309, 6.052, 22.428], [5.824, 7.795, 24.177], [9.038, 7.32, 16.614], [7.195, 4.302, 22.709], [5.847, 9.405, 20.145], [4.53, 2.549, 23.813], [2.374, 6.113, 14.877], [5.784, 2.555, 22.23], [0.251, 8.288, 15.946], [0.574, 7.801, 24.19], [5.785, 9.545, 22.224], [1.946, 4.298, 22.708], [1.947, 0.798, 22.71], [5.959, 3.008, 16.551], [4.206, 4.379, 10.603], [3.442, 0.349, 15.159], [5.006, 4.507, 15.126], [2.443, 3.668, 14.142], [4.896, 2.055, 15.062], [0.303, 5.406, 13.509], [10.411, 2.968, 14.976], [2.681, 7.75, 17.117], [9.87, 5.202, 16.583], [8.588, 0.534, 15.598], [4.578, 3.866, 17.497], [10.125, 1.491, 16.037], [4.814, 7.194, 15.178], [2.244, 5.948, 19.255], [1.676, 0.725, 20.536], [8.709, 9.182, 17.536], [3.504, 0.648, 17.179], [2.275, 4.654, 16.984], [1.228, 0.625, 15.709], [4.086, 5.02, 12.639], [5.461, 9.789, 15.32], [7.189, 9.986, 16.756], [4.226, 3.394, 13.805], [8.596, 4.284, 17.815], [2.886, 0.763, 18.899]]}, "run_times": ["melt and quench of 2 cells with the learned potential PET-MAD, 64 runs (170 atoms): 2,291 to 6,774 s each on 4 vCPUs (AMD EPYC, Intel Xeon).", "r²SCAN relaxation, 128 runs (170 atoms): 118 to 1,296 s each on 16 vCPUs (AMD EPYC, Intel Xeon).", "HSE06 single point, 4 runs (170 atoms): 442 to 1,157 s each on 16 vCPUs (AMD EPYC)."]}